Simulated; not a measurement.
{"formula": "VTe4Br", "space_group": "C2/c", "property": "orbital make-up of the electronic states", "method": {"name": "r²SCAN+rVV10, with Löwdin's projections of the states", "program": "our DFT code", "known_error": "In our tests on 61 crystals, our DFT code and VASP agreed within 0.05 eV on a centre and 1 point on a share nine times in ten, but another choice of orbitals often changes a share by 10 to 60% of itself, and typically moves a centre by 0.1 eV, or by 0.3 for an early metal's d and 0.7 for a metal's p."}, "notes": ["Our DFT code projects the states on free atoms' orbitals, made orthogonal by Löwdin's method, and our own script averages over energy, so counts and shares are approximate.", "A shell's centre is the mean energy of the middle 80% of its filled states, over all its element's atoms, and its marks are the means around their 10% and 90% points. Its count includes its share of the bonds, so a formally empty shell has one too.", "Energies are from the valence-band top, and states are counted down to −17 eV. A shell may have gaps between its marks, so its centre is a mean and needn't be a level. Weight in a distant band can pull a mark far out, and the centre too.", "The shares of the highest filled and the lowest empty state are means over any states that are degenerate with them. Those within 0.3 eV can differ, since a flatter band nearby can outweigh that state.", "The rest of the states lies in shells that aren't named, such as most elements' outer s, or in no orbital, as between the atoms. Most metals' empty p shells aren't projected on, so their neighbours' counts and shares take in part of that weight.", "These states are calculated without spin–orbit coupling, which would split Br 4p and Te 5p."], "caution": "The crystal's structure or ground state is in some doubt; see the notes after the results.", "structure": {"cell": {"a": 8.784, "b": 13.248, "c": 6.457, "beta": 111.17}, "sites": [["V", "4e", 0, 0.0007, 0.25], ["Te", "8f", 0.0664, 0.1649, 0.5346], ["Te", "8f", 0.2401, 0.0785, 0.1174], ["Br", "4e", 0, 0.4152, 0.25]], "relaxed_in": "r²SCAN+rVV10", "starting_structure": "a calculated one from the Alexandria database"}, "values": {"filled_shells": {"V 3d": {"electrons_per_atom": 4.1, "centre_eV": -1.64, "lower_mark_eV": -5.0, "upper_mark_eV": -0.5}, "Te 5s": {"electrons_per_atom": 1.9, "centre_eV": -11.16, "lower_mark_eV": -13.2, "upper_mark_eV": -6.7}, "Te 5p": {"electrons_per_atom": 4.0, "centre_eV": -2.98, "lower_mark_eV": -5.9, "upper_mark_eV": -0.7}, "Br 4p": {"electrons_per_atom": 5.5, "centre_eV": -2.39, "lower_mark_eV": -4.6, "upper_mark_eV": -1.2}}, "shares_within_0.3_eV_of_the_valence_band_top_percent": {"Te 5p": 51, "V 3d": 41, "Br 4p": 6, "Te 5s": 1, "the rest": 1}, "shares_within_0.3_eV_of_the_conduction_band_bottom_percent": {"V 3d": 52, "Te 5p": 44, "Br 4p": 1, "Te 5s": 1, "the rest": 3}, "shares_of_the_highest_filled_state_percent": {"Te 5p": 50, "V 3d": 44, "Br 4p": 5, "the rest": 1}, "shares_of_the_lowest_empty_state_percent": {"V 3d": 52, "Te 5p": 41, "Te 5s": 2, "Br 4p": 1, "the rest": 4}}, "ground_state": {"method": "r²SCAN+rVV10", "program": "our DFT code", "energy_above_hull_meV_per_atom": 138, "magnetic_order": "none"}, "notes_on_the_results": {"notes": ["The remaining notes are on the crystal's structure and ground state.", "The crystal's relaxation began in space group P-1 with 12 atoms in the primitive cell, and ended within 0.03 Å of the higher symmetry of space group C2/c.", "In r²SCAN+rVV10, a gap as narrow as this crystal's is often half the real one, or less."]}, "run_times": {"this_property": ["Our DFT code, r²SCAN+rVV10 single point with density of states (12 atoms, 5×5×5 k-mesh, 576-point k-mesh for the density of states): 44 s on 16 vCPUs (AMD EPYC)."]}}